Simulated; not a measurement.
{"formula": "Ti2VGe6", "space_group": "C222", "property": "relaxed structure and formation energy", "method": {"name": "r²SCAN", "program": "dft", "known_error": "On alloys and other crystals with few anions or none in our tests, it missed measured formation enthalpies by 0.05 eV per atom and volumes by 1.5% on average. Its competing phases and elements may have used any of our builds. Put on one zero, their energies agreed within 0.13 meV per atom in nine of ten, but about one magnetic run in fifty ended in another state."}, "notes": ["A learned potential took the relaxation's first steps, and DFT finished it. No distortion of lower symmetry was looked for, except any that an order of spins or orbitals brings, so the crystal may be unstable against one.", "The hull is built from a list of measured and predicted phases of these elements, in the same method. Most of those were relaxed by a learned potential and then loosely by DFT, which in a few left the potential's cell as it was.", "In our tests the cohesive energies of 22 transition metals missed by 0.4 eV per atom on average, and a compound carries its elements' errors in proportion.", "The states at the Fermi level are averaged over about 0.1 eV.", "A label such as Ge1 counts that element's sites, in the structure's order.", "The formation energy is relative to ω-Ti (lower in r²SCAN than its usual form), bcc V and diamond Ge.", "Our list of phases has no other structure of this formula, so none was compared."], "structure": {"cell": {"a": 4.863, "b": 8.451, "c": 6.702}, "sites": [["Ti", "4k", 0.25, 0.25, 0.6654], ["V", "2a", 0, 0, 0], ["Ge", "4g", 0, 0.3317, 0], ["Ge", "8l", 0.2476, 0.4189, 0.3295]], "relaxed_in": "r²SCAN", "before_relaxation": {"source": "a calculated one from the Alexandria database", "space_group": "C222", "cell": {"a": 4.895, "b": 8.502, "c": 6.755}, "sites": [["Ti", "4k", 0.25, 0.25, 0.6653], ["V", "2a", 0, 0, 0], ["Ge", "4g", 0, 0.3314, 0], ["Ge", "8l", 0.2488, 0.4183, 0.33]]}}, "values": {"formation_energy_eV_per_atom": -0.3, "energy_above_hull_meV_per_atom": 95, "cohesive_energy_eV_per_atom": 4.45, "band_gap_eV": 0.0, "states_at_fermi_level_per_eV_per_atom": 0.37, "unenhanced_sommerfeld_coefficient_mJ_per_K2_per_mol_of_atoms": 0.86, "density_g_per_cm3": 7.02, "volume_Å3_per_atom": 15.3, "magnetic_order": "none", "dimensions_of_bonding": 3, "is_polar": false, "nearest_neighbours_Å": {"Ge–Ge": 2.62, "V–Ge": 2.62, "Ti–Ge": 2.64}, "neighbours": {"Ti": "10 Ge at 2.64 to 2.83 Å, 2 Ti at 3.29 Å and 2 V at 3.31 Å", "V": "10 Ge (4 at 2.62, 2 at 2.80 and 4 at 2.82 Å) and 4 Ti at 3.31 Å", "Ge1": "5 Ge (2 at 2.62, 2 at 2.80 and 1 at 2.85 Å), 2 Ti at 2.64 Å and 3 V (1 at 2.80 and 2 at 2.82 Å)", "Ge2": "1 V at 2.62 Å, 5 Ge at 2.62 to 2.86 Å and 4 Ti at 2.67 to 2.83 Å"}, "lowest_mixture_of_other_formulas": [{"formula": "Ti4V2Ge5", "space_group": "Ibam", "share_of_atoms": 0.611, "formation_energy_eV_per_atom": -0.647, "structure_is_by_analogy": true}, {"formula": "Ge", "share_of_atoms": 0.389}], "energy_above_that_mixture_meV_per_atom": 95}, "notes_on_the_results": {"notes": ["No lower state came from starting with parallel or opposed spins. The first, coarse run had moments, which died in the relaxation."]}, "run_times": {"relaxation_and_ground_state": ["The learned potential PET-OMat, first guess at the structure, which DFT may not use (9 atoms): 11 s on 4 vCPUs (Intel Xeon).", "r²SCAN single point, 8 runs (9 atoms): from 14 s (288 k-points, light settings) to 30 s (240 k-points, spin-polarised, light settings) on 4 vCPUs, summing to 3.0 min.", "r²SCAN single point, 4 runs (18 atoms, spin-polarised, light settings): from 25 s (120 k-points) to 30 s (144 k-points) on 16 vCPUs (AMD EPYC), summing to 1.9 min.", "r²SCAN relaxation, 2 runs (9 atoms, 320 k-points, spin-polarised, 6 steps): 24 to 25 s each on 16 vCPUs (AMD EPYC).", "r²SCAN single point with band energies (9 atoms, 320 k-points, bands at 270 k-points): 13 s on 16 vCPUs (AMD EPYC).", "Together these used 59 vCPU-minutes."]}}